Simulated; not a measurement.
{"formula": "Sc4Rh3Pt", "space_group": "R-3m", "property": "plasma frequency and Fermi velocity", "method": {"name": "r²SCAN", "program": "The DFT code and BoltzTraP2 26.3.1", "known_error": "In our tests on 28 metals, its plasma frequencies missed the measured ones by 13% in the median and were mostly too high, most of all in the magnets Fe and FeSn, at 1.7 and 2.6 times the measured."}, "notes": ["BoltzTraP2 interpolated the bands from 1248 irreducible k-points. The sums over the Fermi surface are at 300 K, without spin–orbit coupling. The plasma frequency is Drude's, unscreened. All electrons are taken to have one mean free path λ, which isn't calculated. Correlations that make electrons heavier are left out."], "values": {"plasma_frequency_eV": 5.34, "rms_fermi_velocity_1e5_m_per_s": 5.79, "resistivity_times_mean_free_path_1e-16_ohm_m2": 10.9, "lowest_plasma_frequency_eV": 5.31, "highest_plasma_frequency_eV": 5.36, "resistivity_times_mean_free_path_along_best_axis_1e-16_ohm_m2": 10.9, "resistivity_times_mean_free_path_along_worst_axis_1e-16_ohm_m2": 11.1}, "structure": {"cell": {"a": 4.567, "c": 22.36}, "sites": [["Sc", "6c", 0, 0, 0.1239], ["Sc", "6c", 0, 0, 0.374], ["Rh", "3a", 0, 0, 0], ["Rh", "6c", 0, 0, 0.2503], ["Pt", "3b", 0, 0, 0.5]], "relaxed_in": "r²SCAN", "starting_structure": "a calculated one from the Alexandria database"}, "ground_state": {"method": "r²SCAN", "program": "dft", "energy_above_hull_meV_per_atom": 16, "magnetic_order": "none"}, "notes_on_the_results": {"notes": ["The plasma frequency is 5.36 eV in the ab plane and 5.31 along c, with a root mean square of 5.34. On their own k-mesh, these sums have 0.55 states per eV and atom at the Fermi level.", "The resistivity times λ is 10.9 × 10⁻¹⁶ Ω m² in the ab plane and 11.1 along c, with a harmonic mean of 10.9."]}, "run_times": {"this_property": ["r²SCAN single point with band energies (8 atoms, 392 k-points, bands at 58 k-points): 14 s on 4 vCPUs (AMD EPYC).", "r²SCAN single point with band energies, 6 runs (8 atoms, 392 k-points): from 8 s (bands at 169 k-points) to 20 s (bands at 1,248 k-points) on 16 vCPUs (AMD EPYC), summing to 79 s.", "BoltzTraP2, band interpolation and Boltzmann transport, 4 runs (8 atoms): from 7 s (4 bands, 58 irreducible k-points) to 19 s (4 bands, 1,248 irreducible k-points) on 4 vCPUs (AMD EPYC), summing to 47 s.", "Together these used 25 vCPU-minutes."]}}